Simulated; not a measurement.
{"formula": "Sr2AcTaO6", "space_group": "P2_1/c", "property": "relaxed structure and formation energy", "method": {"name": "r²SCAN", "program": "dft", "known_error": "On oxides and halides in our tests, it missed measured formation enthalpies by 0.07 eV per atom and volumes by 1% on average."}, "notes": ["A learned potential took the relaxation's first steps, and DFT finished it. No distortion of lower symmetry was looked for, except any that an order of spins or orbitals brings, so the crystal may be unstable against one.", "The values with spin–orbit coupling rest on a further run, with no atom moved. All the others leave it out.", "The hull is built from a list of measured and predicted phases of these elements, in the same method. Most of those were relaxed by a learned potential and then loosely by DFT, which in a few left the potential's cell as it was.", "In our tests the cohesive energies of 22 transition metals missed by 0.4 eV per atom on average, and a compound carries its elements' errors in proportion.", "A label such as O1 counts that element's sites, in the structure's order.", "The formation energy is relative to fcc Sr (ferromagnetic in r²SCAN, unlike the real metal; the moments lower that metal by about 8 meV per Sr atom), fcc Ac, bcc Ta and O₂ molecules.", "Actinium has no stable isotope, so this crystal is radioactive.", "In a wide-gap oxide of Ti, V, Nb, Ta, Mo or W, the gap in r²SCAN is typically 0 to 15% below the measured edge of absorption, by our tests."], "structure": {"cell": {"a": 5.92, "b": 6.17, "c": 10.355, "beta": 124.62}, "sites": [["Sr", "4e", 0.2586, 0.0483, 0.7445], ["Ac", "2a", 0, 0, 0], ["Ta", "2d", 0.5, 0, 0.5], ["O", "4e", 0.1714, 0.0534, 0.2803], ["O", "4e", 0.2733, 0.6748, 0.0484], ["O", "4e", 0.4008, 0.2316, 0.0692]], "relaxed_in": "r²SCAN", "before_relaxation": {"source": "a calculated one from the Alexandria database", "space_group": "P2_1/c", "cell": {"a": 5.968, "b": 6.205, "c": 10.432, "beta": 124.56}, "sites": [["Sr", "4e", 0.259, 0.0469, 0.7448], ["Ac", "2a", 0, 0, 0], ["Ta", "2d", 0.5, 0, 0.5], ["O", "4e", 0.1713, 0.0515, 0.2794], ["O", "4e", 0.2744, 0.6767, 0.0489], ["O", "4e", 0.3975, 0.231, 0.068]]}}, "values": {"formation_energy_eV_per_atom": -3.327, "energy_above_hull_meV_per_atom": 31, "cohesive_energy_eV_per_atom": 6.54, "band_gap_eV": 4.35, "gap_is_direct": false, "least_direct_gap_eV": 4.58, "density_g_per_cm3": 7.25, "volume_Å3_per_atom": 15.57, "magnetic_order": "none", "formation_energy_with_spin_orbit_eV_per_atom": -3.325, "band_gap_with_spin_orbit_eV": 4.29, "least_direct_gap_with_spin_orbit_eV": 4.35, "dimensions_of_bonding": 3, "is_polar": false, "nearest_neighbours_Å": {"Ta–O": 1.99, "Ac–O": 2.44, "Sr–O": 2.49}, "neighbours": {"Sr": "8 O at 2.49 to 3.17 Å [1 more O at 3.58 Å]", "Ac": "6 O (2 at 2.44, 2 at 2.49 and 2 at 2.50 Å) [AcO₆ octahedron, angles 84 to 96°]", "Ta": "6 O (2 at 1.99, 2 at 2.01 and 2 at 2.02 Å) [TaO₆ octahedron]", "O1": "1 Ta at 2.01 Å, 2 Sr at 2.49 and 2.58 Å and 1 Ac at 2.49 Å", "O2": "1 Ta at 1.99 Å, 1 Ac at 2.44 Å and 3 Sr (1 at 2.50, 1 at 2.91 and 1 at 2.98 Å)", "O3": "1 Ta at 2.02 Å, 1 Ac at 2.50 Å and 3 Sr (1 at 2.52, 1 at 2.75 and 1 at 3.17 Å)"}, "shortest_distances_of_other_pairs_Å": {"Sr–Ac": 3.48, "Sr–Ta": 3.54}, "lowest_mixture_of_other_formulas": [{"formula": "Sr6Ta2O11", "space_group": "P1", "share_of_atoms": 0.633, "formation_energy_eV_per_atom": -3.219, "structure_is_by_analogy": true}, {"formula": "Ac3TaO7", "space_group": "Cmcm", "share_of_atoms": 0.367, "formation_energy_eV_per_atom": -3.598, "structure_is_by_analogy": true}], "energy_above_that_mixture_meV_per_atom": 31}, "notes_on_the_results": {"notes": ["Through its 8 O, Sr shares faces with 1 Ac and 1 Ta, edges with 4 Sr, 2 Ac and 2 Ta, and corners with 6 Sr, 1 Ac and 1 Ta. Through its 6 O, Ac shares faces with 2 Sr, edges with 4 Sr, and corners with 2 Sr and 6 Ta. Through its 6 O, Ta shares faces with 2 Sr, edges with 4 Sr, and corners with 2 Sr and 6 Ac.", "Learned potentials relaxed some other structures of this formula and put them higher, and DFT didn't calculate them. The nearest is in space group Fm-3m, and is estimated to lie about 170 meV per atom higher.", "The relaxed crystal is itself among the listed phases, one built by analogy with a form of Sr₂NdTaO₆.", "No moments survive from a start with parallel spins.", "The band gap is indirect, from the zone-boundary point k = (0.5, 0, 0) to Γ. The least direct gap lies at Γ. Here k is in the reciprocal axes of the conventional cell."]}, "run_times": {"relaxation_and_ground_state": ["The learned potential PET-MAD, first guess at the structure, which DFT may not use (20 atoms): 11 s on 4 vCPUs (AMD EPYC).", "r²SCAN single point, 2 runs (20 atoms): 24 s (24 k-points) and 87 s (36 k-points, spin-polarised) on 4 vCPUs (Intel Xeon).", "r²SCAN single point (20 atoms, 126 k-points): 23 s on 16 vCPUs (Intel Xeon).", "r²SCAN relaxation (20 atoms, 36 k-points, 7 steps): 35 s on 16 vCPUs (Intel Xeon).", "r²SCAN single point with band energies, 2 runs (20 atoms, 36 k-points): 15 s (bands at 40 k-points) and 23 s (bands at 94 k-points) on 16 vCPUs (Intel Xeon).", "r²SCAN+SOC single point with band energies (20 atoms, 24 k-points, bands at 13 k-points): 85 s on 16 vCPUs (Intel Xeon).", "Together these used 56 vCPU-minutes."]}}